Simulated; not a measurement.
{"formula": "AgTa4S8", "space_group": "Pm", "property": "one free layer's structure and bands, and the energy to peel it off the crystal", "method": {"name": "r²SCAN+rVV10", "program": "dft", "known_error": "In our tests its exfoliation energies lay within the wide scatter of measurements for three crystals and 35% under the one measurement for a fourth, and of gapless layers only graphene has been compared, whose work function it put 0.3 eV too low."}, "notes": ["The layer is polar, so its work functions are for its lower face and then its upper one, by the heights in its structure.", "The layer's values leave out spin–orbit coupling.", "The shortest contact between the crystal's layers is S–S.", "The layer was relaxed with about 14 Å of vacuum between its images, keeping its symmetry, and wasn't tested for distortions or unstable vibrations. Its cell is converged to about 0.3% by its stress, with any steps made between relaxations in fixed cells.", "The space group and the ground state are the bulk crystal's, as are the sizes of the errors in the later notes, though their warnings about the method hold for the layer too."], "caution": "The crystal's structure or ground state is in some doubt; see the notes after the results.", "values": {"exfoliation_energy_meV_per_Å2": 25.2, "exfoliation_energy_meV_per_atom": 37, "layer_band_gap_eV": 0.0, "layer_states_at_fermi_level_per_eV_per_atom": 0.37, "layer_work_function_eV": [5.95, 5.89], "layer_step_in_vacuum_level_eV": 0.07, "layer_magnetic_order": "none", "layer_thickness_between_outermost_nuclei_Å": 10.3, "layer_strain_when_freed_percent": 0.0, "layer_spacing_in_the_crystal_Å": 13.16, "shortest_contact_between_layers_Å": 3.47}, "structure": {"free_layer": {"layer_group_in_its_standard_setting": "pm11", "cell": {"a": 3.341, "b": 5.783, "gamma": 90.0}, "columns": ["element", "x", "y", "height_Å"], "atoms": [["Ag", 0.0, 0.0025, -0.309], ["Ta", 0.5, 0.5168, -3.59], ["Ta", 0.0, 0.9954, -3.584], ["Ta", 0.0, 0.6702, 3.572], ["Ta", 0.5, 0.1991, 3.583], ["S", 0.0, 0.6721, -5.148], ["S", 0.5, 0.1751, -5.081], ["S", 0.5, 0.18, -2.053], ["S", 0.0, 0.6638, -1.991], ["S", 0.5, 0.5193, 1.974], ["S", 0.0, 0.0157, 2.071], ["S", 0.0, 0.0133, 5.057], ["S", 0.5, 0.5205, 5.148]], "relaxed_in": "r²SCAN+rVV10"}, "bulk_crystal": {"cell": {"a": 5.783, "b": 3.341, "c": 13.297, "beta": 98.13}, "sites": [["Ag", "1a", 0, 0, 0], ["Ta", "1a", 0.0888, 0, 0.2492], ["Ta", "1a", 0.2391, 0, 0.7053], ["Ta", "1b", 0.5671, 0.5, 0.2495], ["Ta", "1b", 0.7098, 0.5, 0.7042], ["S", "1a", 0.3805, 0, 0.1279], ["S", "1a", 0.4508, 0, 0.3677], ["S", "1a", 0.8591, 0, 0.5924], ["S", "1a", 0.9303, 0, 0.8192], ["S", "1b", 0.3494, 0.5, 0.5859], ["S", "1b", 0.4296, 0.5, 0.827], ["S", "1b", 0.8663, 0.5, 0.1327], ["S", "1b", 0.9458, 0.5, 0.3628]], "relaxed_in": "r²SCAN+rVV10", "starting_structure": "a calculated one from the Materials Project"}}, "ground_state": {"method": "r²SCAN+rVV10", "program": "dft", "energy_above_hull_meV_per_atom": 7, "magnetic_order": "none"}, "notes_on_the_results": {"notes": ["The remaining notes are on the crystal's structure and ground state.", "The crystal lies 7 meV per atom above another structure of this formula, one built by analogy with a form of MnTa₄S₈, in space group P6_3/mmc."]}, "run_times": {"this_property": ["r²SCAN+rVV10 single point, 13 runs (13 atoms): from 18 s (170 k-points, cell with vacuum) to 77 s (850 k-points) on 16 vCPUs (Intel Xeon), summing to 11 min.", "r²SCAN+rVV10 relaxation in a fixed cell, 3 runs (13 atoms, 170 k-points, cell with vacuum, 5 steps): 31 to 33 s each on 16 vCPUs (Intel Xeon), summing to 96 s.", "r²SCAN+rVV10 single point with band energies (13 atoms, 170 k-points, bands at 157 k-points, cell with vacuum): 32 s on 16 vCPUs (Intel Xeon).", "Together these used 3.4 vCPU-hours."]}}